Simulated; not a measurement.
{"series": "Guests put into the same voids of amorphous W₃₆Si₁₄N₅₀, in which only the guest changes", "guest": "P", "host": "amorphous W₃₆Si₁₄N₅₀", "what": "One extra P atom, put in turn into each cell's roomiest void and the roomiest that lies 4.5 Å or more from that, and the lowest way that was found out of the place in which it comes to rest. That can be the site of a host atom, which it has pushed away. These are single hops, often uphill or with neighbours moving too, and not a path across the film.", "method": "Plane-wave PAW DFT in our DFT code, in neutral cells at the host's own lattice, with a Gaussian smearing of 0.1 eV and no vibrational terms. r²SCAN relaxed the atoms to about 0.025 eV/Å, and ran climbing-image elastic bands to 0.06, at the one k-point (¼, ¼, ¼) and without the program's default test that a top has only one unstable direction. Its energies are single points with a search for lower electronic states, on a shifted 2×2×2 mesh, with a smooth cutoff centred on 510 eV, and are extrapolated to no smearing. PBEsol and RPBE have the same structures, scaled to the host's volume in that functional, with no relaxation or search of their own, so a very low barrier can come out negative. They start from r²SCAN's state, or for a foreign guest from V to Ni afresh, with a moment on it.", "search": "The learned potential PET-MAD-S 1.6 let the guest fall, up to six times, to any lower state that it found within 2 Å or behind a barrier under 0.3 eV. It then pulled it in up to 16 directions until it rested in a well 2 Å or more away, and relaxed up to six of those paths. r²SCAN ran up to four of the lowest. From r²SCAN's start, another learned potential then made bands to up to 32 points around the guest, and r²SCAN ran up to three of the lowest. Where r²SCAN met a lower start, both searches proposed again from there, for up to six rounds in all. r²SCAN's lowest band from the last start that moves the guest 1.8 Å or more is given, with any that ends in a well preferred.", "definitions": "The solution energy is the cell's with the guest, less the host's and that of an atom of the guest's element. Where the host relaxed to a lower state once the guest was taken out, that state is the reference (host_settled_by_eV). The barrier is the path's top over its start, and the top over the element is the sum of those two. Any settling of the glass along the path counts in its top and end. An element's reference is its crystal, relaxed in each functional: black P, which swells by over 30% in RPBE. A rate is (kT/h) exp(−barrier/kT), with that prefactor assumed, for a guest that is already at the start. It ignores the hop back, and so is no rate of diffusion. Neighbours lie within 0.45 Å of the sum of the two covalent radii. Charges and volumes are Bader's, and are null where the program warned of unstable basins at or beside the guest, and for Be, whose charges proved erratic. Moments are Hirshfeld's, and in a host that is otherwise no magnet a small one on the cell alone may be an artefact. atoms_near lists those within 3.6 Å of the guest, by their x, y and z from it in Å. band is at the one k-point, and gives each image's distance of the guest from its start in Å, and its energy in eV. Of the other bands, an unfinished one was usually stopped as too high, so its top is no saddle, and one to no well ends under 0.05 eV below its top. band's_warnings are the program's own codes. estimated_change_at_a_relaxed_volume_eV comes from the pressures and the bulk modulus, and isn't included in any value.", "lab_check": "This missed its check. It rests on three loose measurements of Cu's activation energy, with a mark of 25% on average. The last probably includes the energy of solution, and our mean top over the element is 58% under it. We found no value that we could use for amorphous Ta–N, Ta–Si–N, Ti–Si–N, W–N or a carbide. In 32 scored cases in metallic glasses the same barrier was on average 53% off, and too low in all. So these single hops' barriers and rates shouldn't be taken for those of long-range diffusion. No solution energy was checked.", "known_errors": "Sites differ, so in nitrides and carbides a case's mean solution energy has a standard error of about 0.24 eV (34% of its typical size), and its mean barrier one of 0.23 eV (18%). In other hosts those are 0.16 eV (26%) and 0.18 eV (16%). A missed path leaves a barrier too high, and a missed site leaves a solution energy too high and usually its barrier too low. A settling of the glass that no run exposed counts as binding, and leaves a solution energy too low. The later rounds of the search lowered the first round's top by over 0.1 eV in 161 of 791 voids. In 5% of hops the motion across the top is chiefly the host's, so the barrier of the guest's own step may differ. In 15 cases, a search twice as hard from another seed moved 90 solution energies by a mean of 0.24 eV (31% of their mean size): 22 down and 14 up by over 0.1 eV, and at worst by 2.0. It moved 88 barriers by a mean of 0.29 eV (22% of their mean size): 22 down and 24 up by over 0.1 eV, and at worst by 2.5. It moved those 15 cases' mean barriers by a mean of 0.16 eV (12% of their mean size). Going from the one k-point to the mesh moved 1309 barriers of voids and vacancies by a mean of 0.05 eV (5% of their mean size), and a 3×3×3 mesh then moved 16 voids' barriers by a mean of 0.02 eV (1% of their mean size). VASP's r²SCAN, on the same structures, differed from 23 barriers by a mean of 0.005 eV (0.5% of their mean size). The test of a top's order left 13 voids' barriers unchanged, 12 of them in metallic glasses. Three more, in trial cells of nitrides, gave no comparison, as the repeat found a lower start. No larger cell was tried.", "the_host": {"cells": "3 periodic cells with no surface, chosen from four or five for a low energy and no strong Bragg peak, though so small a cell can be partly ordered or demixed. Learned potentials quenched them from the melt (NEP89, under 1 GPa, at about 100 K/ps; PET-MAD-S 1.6 at about 200 K/ps), with springs to keep hot anions from pairing. The learned PET-MAD-S 1.6 annealed each briefly and kept whichever of 410 or more local disturbances, swaps of unlike atoms among them, lowered it, and r²SCAN relaxed it to about zero stress. Such a glass can still settle further, and a deposited film can be more porous, less pure or crystalline.", "atoms_in_a_cell": {"N": 56, "Si": 16, "W": 40}, "in_r²SCAN_without_spin": {"density_g_cm3": 10.64, "one_cell's_rough_bulk_modulus_GPa": 210, "states_at_the_Fermi_level_per_eV_and_atom": 0.23}}, "over_the_voids": {"top_over_the_element_eV": {"count": 6, "mean": {"r²SCAN": 1.58, "PBEsol": 1.28}, "r²SCAN's_range": [0.63, 2.55], "r²SCAN's_standard_error": 0.29, "methods'_agreement_beyond_0.05_eV": {"on_each_member's_sign": {"agree": 6, "disagree": 0}, "on_each_pair's_order": {"agree": 13, "disagree": 0, "too_close_to_tell": 2}}}}, "voids": [{"cell": 1, "top_over_the_element_eV": {"r²SCAN": 1.16, "PBEsol": 0.83, "RPBE": 1.09}, "in_r²SCAN": {"start's_distance_from_the_void_Å": 2.8, "at_the_start": {"neighbours": {"N": {"count": 1, "shortest_Å": 1.81, "mean_Å": 1.81}, "W": {"count": 4, "shortest_Å": 2.37, "mean_Å": 2.58}}, "charge_e": 0.09, "volume_Å³": 15.6, "moment_μB": 0.0, "atoms_near": "N 1.46 -0.92 0.54; W -1.22 -1.63 -1.23; W -2.12 0.53 1.34; N -1.44 0.24 -2.15; W 0.03 1.70 -2.04; Si 0.84 -2.52 -0.07; W 2.14 -0.56 -1.59; N -0.78 2.12 1.55; N -2.53 -1.02 0.16; Si 2.39 -0.03 1.71; N 2.03 1.53 -1.49; N -2.83 1.68 -0.30; N 2.69 1.56 1.24; W 0.01 -0.42 -3.48; Si 2.54 2.48 -0.15; N 1.54 0.46 3.16"}, "host_atoms_displaced_over_1_Å_at_the_start": {}, "rise_in_the_cell's_pressure_on_insertion_GPa": 2.16, "estimated_change_at_a_relaxed_volume_eV": {"solution_energy": -0.09, "barrier": 0.03}, "at_the_top": {"neighbours": {"N": {"count": 1, "shortest_Å": 2.03, "mean_Å": 2.03}, "Si": {"count": 1, "shortest_Å": 2.44, "mean_Å": 2.44}, "W": {"count": 2, "shortest_Å": 2.34, "mean_Å": 2.36}}, "charge_e": -0.02, "volume_Å³": 19.3, "moment_μB": 0.0, "atoms_near": "N -1.87 0.13 -0.79; N 2.17 0.11 -0.58; W -1.49 1.78 0.30; W -0.52 -0.40 -2.29; Si 1.54 -1.44 -1.23; N -1.23 1.26 2.25; N 1.18 -2.67 0.06; N -0.85 -2.37 -1.69; N 0.01 3.20 0.39; Si 2.99 1.10 0.57; Si -0.47 -3.22 -0.25; N 2.17 1.60 2.05; N 2.15 -0.95 2.53; N -1.68 -2.98 0.89; W 0.40 2.63 2.41; N -0.79 1.45 -3.19"}, "moving_most_across_the_top": "the guest", "at_the_end": {"neighbours": {"N": {"count": 1, "shortest_Å": 1.75, "mean_Å": 1.75}, "W": {"count": 2, "shortest_Å": 2.34, "mean_Å": 2.4}}, "volume_Å³": 19.9, "moment_μB": 0.0}, "jump_Å": 2.28, "neighbours_left_behind": 3, "other_atoms_that_moved_over_1_Å": [], "band": [[0.0, 0.0], [0.3, 0.21], [0.8, 0.42], [1.4, 0.22], [1.4, 0.28], [1.7, 0.5], [2.3, 0.28]], "other_bands'_tops_eV": ["0.50", "0.94 (unfinished)", "0.96 (unfinished)", "0.96 (unfinished)"], "moved_with_spin": false, "rise_in_the_cell's_pressure_from_start_to_top_GPa": -0.4}}, {"cell": 1, "top_over_the_element_eV": {"r²SCAN": 1.92, "PBEsol": 1.61, "RPBE": 1.97}, "in_r²SCAN": {"start's_distance_from_the_void_Å": 2.3, "at_the_start": {"neighbours": {"Si": {"count": 1, "shortest_Å": 2.13, "mean_Å": 2.13}, "W": {"count": 4, "shortest_Å": 2.39, "mean_Å": 2.71}}, "charge_e": -1.21, "volume_Å³": 20.9, "moment_μB": 0.0, "atoms_near": "Si -0.24 -1.74 -1.20; W -0.71 -0.54 2.21; N 0.27 1.51 2.09; W 1.66 -1.86 0.91; W 0.56 2.59 0.48; N 2.85 -0.50 0.06; N -2.07 0.52 -1.98; N 1.29 -0.78 2.51; N -0.53 2.72 -1.07; N 0.09 -1.11 -2.82; N -1.69 -2.47 -0.80; W 2.39 0.84 1.81; W -3.00 -1.02 0.12; N -2.70 0.20 1.79; N 1.24 -2.73 -1.24; W -1.20 -2.90 1.24; Si -1.03 0.13 -3.27; Si -2.11 2.21 -1.58; N 2.47 2.54 0.19"}, "host_atoms_displaced_over_1_Å_at_the_start": {}, "rise_in_the_cell's_pressure_on_insertion_GPa": 2.75, "estimated_change_at_a_relaxed_volume_eV": {"solution_energy": -0.14, "barrier": 0.07}, "at_the_top": {"neighbours": {"N": {"count": 1, "shortest_Å": 1.81, "mean_Å": 1.81}, "Si": {"count": 1, "shortest_Å": 2.43, "mean_Å": 2.43}, "W": {"count": 4, "shortest_Å": 2.42, "mean_Å": 2.72}}, "charge_e": -0.13, "volume_Å³": 17.9, "moment_μB": 0.0, "atoms_near": "N 1.75 0.23 0.40; W 0.87 0.70 2.14; Si -1.61 -1.70 -0.67; W 0.03 -2.20 1.34; W -0.79 2.57 0.69; N -0.33 -0.85 2.75; N -1.37 -1.09 -2.38; N -1.29 1.46 2.23; N -0.19 -2.81 -0.95; N 1.02 2.84 0.19; W 2.90 0.09 -1.16; Si 0.15 -2.04 -2.45; N 1.50 -1.06 -2.71; N -1.90 2.62 -0.86; W -2.27 -0.60 2.40; W 2.78 -1.48 1.25; N 1.86 1.52 -2.43"}, "moving_most_across_the_top": "N, 1.8 Å from the guest", "at_the_end": {"neighbours": {"N": {"count": 1, "shortest_Å": 1.85, "mean_Å": 1.85}, "W": {"count": 5, "shortest_Å": 2.46, "mean_Å": 2.69}}, "charge_e": -0.08, "volume_Å³": 16.6, "moment_μB": 0.0, "cell's_moment_μB": 0.4}, "jump_Å": 2.02, "neighbours_left_behind": 2, "other_atoms_that_moved_over_1_Å": ["N 1.3"], "band": [[0.0, 0.0], [0.6, 0.66], [1.2, 0.76], [1.5, 1.21], [1.7, 0.71], [1.9, 0.42], [2.2, -0.1], [1.8, 0.74], [2.0, 0.66]], "band's_warnings": ["neb_end_point"], "other_bands'_tops_eV": ["1.31", "1.31", "1.79 (unfinished)", "2.22 (unfinished)"], "moved_with_spin": false, "rise_in_the_cell's_pressure_from_start_to_top_GPa": -0.79}}, {"cell": 2, "top_over_the_element_eV": {"PBEsol": 1.1, "RPBE": 1.38}, "in_r²SCAN": {"start's_distance_from_the_void_Å": 1.8, "at_the_start": {"neighbours": {"W": {"count": 4, "shortest_Å": 2.28, "mean_Å": 2.38}}, "charge_e": -0.79, "volume_Å³": 19.9, "moment_μB": 0.0, "atoms_near": "W 0.59 1.20 1.85; W 2.16 -0.88 -0.38; W -0.57 -2.36 0.04; W 1.40 1.89 -0.71; N -0.87 2.33 -1.43; N -2.58 -1.31 -0.21; N 0.19 -2.13 2.10; N -0.20 -2.43 -1.97; N 1.52 -2.78 -0.09; N -0.37 2.84 1.55; N 2.96 0.74 -1.34; Si -0.89 -1.26 3.09; N 0.87 -0.09 -3.45; N -3.21 1.62 -0.10; N 3.29 -0.77 1.24"}, "host_atoms_displaced_over_1_Å_at_the_start": {"N": 1}, "rise_in_the_cell's_pressure_on_insertion_GPa": -0.41, "estimated_change_at_a_relaxed_volume_eV": {"solution_energy": -0.01, "barrier": -0.05}, "at_the_top": {"neighbours": {"W": {"count": 6, "shortest_Å": 2.36, "mean_Å": 2.62}}, "charge_e": null, "moment_μB": 0.0, "atoms_near": "W 1.61 -0.99 1.41; W 0.13 1.95 -1.39; W -0.37 2.07 1.41; W 2.20 -0.01 -1.44; N -0.24 0.15 -2.68; N 1.26 1.15 2.22; W -2.42 1.39 -0.33; N -2.53 -0.41 -1.27; W 2.54 1.41 0.69; N 1.14 -2.94 0.56; N 1.22 2.97 0.38; N 0.12 -1.80 2.71; N -1.21 0.88 2.96; Si -1.92 -0.10 -2.87; Si -1.24 -0.84 3.22; Si -2.80 -2.05 -0.75"}, "moving_most_across_the_top": "the guest", "at_the_end": {"neighbours": {"N": {"count": 1, "shortest_Å": 1.81, "mean_Å": 1.81}, "W": {"count": 4, "shortest_Å": 2.3, "mean_Å": 2.48}}, "charge_e": -0.1, "volume_Å³": 15.7, "moment_μB": 0.0}, "jump_Å": 2.79, "neighbours_left_behind": 3, "other_atoms_that_moved_over_1_Å": ["N 1.6", "N 1.4"], "band": [[0.0, 0.0], [0.2, 0.87], [0.4, 1.45], [0.5, 1.52], [1.0, 1.34], [1.6, 0.94], [1.5, 1.4], [2.0, 1.9], [2.5, 2.06], [2.8, 1.82], [2.8, 1.65]], "other_bands'_tops_eV": ["2.54", "2.76 (unfinished)", "3.25 (unfinished)", "3.35 (unfinished)", "3.49 (unfinished)"], "moved_with_spin": false, "rise_in_the_cell's_pressure_from_start_to_top_GPa": 2.26}}, {"cell": 2, "doubts": ["Some of these results are doubtful; see the notes after them."], "top_over_the_element_eV": {"r²SCAN": 2.06, "RPBE": 1.94}, "in_r²SCAN": {"start's_distance_from_the_void_Å": 3.8, "at_the_start": {"neighbours": {"Si": {"count": 1, "shortest_Å": 2.24, "mean_Å": 2.24}, "W": {"count": 5, "shortest_Å": 2.45, "mean_Å": 2.56}}, "charge_e": -1.07, "volume_Å³": 16.7, "moment_μB": 0.0, "cell's_moment_μB": 0.7, "atoms_near": "Si 1.07 1.41 1.38; W 0.14 0.13 -2.44; W -2.05 0.93 1.09; W -0.68 -1.76 1.66; W 2.24 -1.04 0.59; N -0.90 -1.72 -1.84; N 2.15 -0.41 -1.58; N -2.35 -1.18 0.65; W 2.12 1.49 -1.03; N 0.21 2.03 -1.98; Si -2.50 -1.68 -1.02; N -1.69 2.79 0.27; Si 0.05 -3.14 -1.01; N 1.71 -2.79 -0.73; N -1.77 0.37 -2.97; N -0.53 -3.47 0.63"}, "host_atoms_displaced_over_1_Å_at_the_start": {}, "rise_in_the_cell's_pressure_on_insertion_GPa": 1.47, "estimated_change_at_a_relaxed_volume_eV": {"solution_energy": -0.03, "barrier": -0.08}, "at_the_top": {"neighbours": {"Si": {"count": 1, "shortest_Å": 2.14, "mean_Å": 2.14}, "W": {"count": 5, "shortest_Å": 2.43, "mean_Å": 2.66}}, "charge_e": -0.97, "volume_Å³": 17.8, "moment_μB": 0.0, "cell's_moment_μB": 0.6}, "moving_most_across_the_top": "the guest", "at_the_end": {"neighbours": {"N": {"count": 1, "shortest_Å": 1.68, "mean_Å": 1.68}, "W": {"count": 4, "shortest_Å": 2.41, "mean_Å": 2.7}}, "charge_e": 0.4, "volume_Å³": 15.4, "moment_μB": 0.0, "cell's_moment_μB": 0.4}, "jump_Å": 2.39, "neighbours_left_behind": 4, "other_atoms_that_moved_over_1_Å": ["Si 1.0"], "band": [[0.0, 0.0], [0.3, 0.78], [1.1, 1.79], [1.6, 1.14], [1.9], [2.9, 0.14], [2.7, 0.99], [2.4, 1.68]], "band's_warnings": ["neb_end_point"], "other_bands'_tops_eV": ["1.90", "1.91", "2.37", "1.95 (unfinished)"], "moved_with_spin": false, "rise_in_the_cell's_pressure_from_start_to_top_GPa": 1.12}, "notes_on_the_results": {"doubts": ["The end lies under 0.05 eV below the top, on the band or in the single points, so the guest may fall straight back."]}}, {"cell": 3, "top_over_the_element_eV": {"r²SCAN": 0.63, "PBEsol": 0.27, "RPBE": 0.97}, "in_r²SCAN": {"start's_distance_from_the_void_Å": 1.6, "at_the_start": {"neighbours": {"N": {"count": 2, "shortest_Å": 1.71, "mean_Å": 1.72}, "W": {"count": 3, "shortest_Å": 2.5, "mean_Å": 2.71}}, "charge_e": 1.29, "volume_Å³": 13.6, "moment_μB": 0.0}, "host_atoms_displaced_over_1_Å_at_the_start": {}, "rise_in_the_cell's_pressure_on_insertion_GPa": 0.29, "estimated_change_at_a_relaxed_volume_eV": {"solution_energy": 0.0, "barrier": 0.0}, "at_the_top": {"neighbours": {"N": {"count": 2, "shortest_Å": 1.71, "mean_Å": 1.94}, "W": {"count": 3, "shortest_Å": 2.45, "mean_Å": 2.68}}, "charge_e": 0.76, "volume_Å³": 15.3, "moment_μB": 0.0, "cell's_moment_μB": 0.8, "atoms_near": "N 1.38 0.46 0.91; N 1.13 -0.47 -1.79; W -1.00 -1.94 1.13; N -1.39 -1.89 -0.92; W 2.35 -0.97 -0.33; Si 1.73 2.16 0.86; N -2.61 0.87 -1.06; W 1.51 -1.40 2.21; N -2.55 0.72 1.84; N -0.16 1.71 -2.78; N 1.54 2.87 -0.68; N -0.69 -1.20 3.03; W -1.58 2.56 -1.55; N -1.44 3.19 0.23"}, "moving_most_across_the_top": "N, 2.2 Å from the guest", "at_the_end": {"neighbours": {"N": {"count": 1, "shortest_Å": 1.7, "mean_Å": 1.7}, "W": {"count": 4, "shortest_Å": 2.37, "mean_Å": 2.6}}, "charge_e": 0.34, "volume_Å³": 15.0, "moment_μB": 0.0, "cell's_moment_μB": 0.3}, "jump_Å": 2.08, "neighbours_left_behind": 2, "other_atoms_that_moved_over_1_Å": ["N 1.1"], "band": [[0.0, 0.0], [0.1, 0.15], [0.3], [0.5, -0.06], [0.5, -0.12], [0.6, -0.11], [0.8, -0.06], [1.3, -0.1], [2.0, -0.87], [2.1, -0.85], [2.1, -0.87]], "band's_warnings": ["neb_end_point"], "other_bands'_tops_eV": ["0.35", "0.96 (unfinished)", "1.37 (unfinished)", "3.10 (unfinished)"], "moved_with_spin": false, "rise_in_the_cell's_pressure_from_start_to_top_GPa": 0.02}}, {"cell": 3, "doubts": ["Some of these results are doubtful; see the notes after them."], "top_over_the_element_eV": {"r²SCAN": 2.55, "PBEsol": 2.25, "RPBE": 2.55}, "host_settled_by_eV": {"r²SCAN": 0.79}, "in_r²SCAN": {"start's_distance_from_the_void_Å": 3.5, "at_the_start": {"neighbours": {"W": {"count": 5, "shortest_Å": 2.35, "mean_Å": 2.46}}, "charge_e": -0.77, "volume_Å³": 16.5, "moment_μB": 0.0}, "host_atoms_displaced_over_1_Å_at_the_start": {"N": 1, "W": 1}, "rise_in_the_cell's_pressure_on_insertion_GPa": 1.32, "estimated_change_at_a_relaxed_volume_eV": {"solution_energy": -0.06, "barrier": -0.13}, "at_the_top": {"neighbours": {"Si": {"count": 1, "shortest_Å": 2.43, "mean_Å": 2.43}, "W": {"count": 4, "shortest_Å": 2.33, "mean_Å": 2.36}}, "charge_e": -0.84, "volume_Å³": 16.4, "moment_μB": 0.0, "atoms_near": "W 0.11 -0.64 -2.24; W -1.39 -1.86 -0.15; W -1.11 1.96 0.77; W 1.84 1.41 -0.59; Si -0.64 -0.14 2.34; N 0.85 -0.99 2.35; N 0.40 2.90 -0.24; N 0.32 -2.94 -0.18; N 2.11 0.06 -2.10; N 2.75 0.66 0.95; N -0.22 1.54 2.69; Si -1.01 1.47 -2.83; N -1.50 -1.90 -2.33; Si 2.36 -0.17 2.43; W 0.38 -2.91 1.74; W -2.66 -0.28 -2.24; W -3.12 -0.44 1.69"}, "moving_most_across_the_top": "the guest", "at_the_end": {"neighbours": {"W": {"count": 8, "shortest_Å": 2.29, "mean_Å": 2.59}}, "charge_e": -0.88, "volume_Å³": 13.7, "moment_μB": 0.0}, "jump_Å": 3.2, "neighbours_left_behind": 2, "other_atoms_that_moved_over_1_Å": ["N 1.1", "W 1.1"], "band": [[0.0, 0.0], [0.3, 0.36], [0.4, 0.94], [0.8, 1.8], [1.1, 2.05], [1.6, 1.88], [2.5, 1.07], [3.0, 0.82], [3.1, 0.76], [3.4, 0.55], [3.2, 0.46]], "other_bands'_tops_eV": ["2.06", "2.11", "2.01 (to no well)", "2.48 (unfinished)", "2.65 (unfinished)", "2.90 (unfinished)"], "moved_with_spin": false, "rise_in_the_cell's_pressure_from_start_to_top_GPa": 1.29}, "notes_on_the_results": {"doubts": ["The host settled by 0.8 eV around this guest, so its cell is no longer quite the one that other guests met."]}}], "run_times": ["a search for paths on the learned potential PET-MAD-S 1.6 (113 atoms): 5,888 s on 16 vCPUs (AMD EPYC).", "r²SCAN relaxations and elastic bands in our DFT code, for a guest in a void, 17 runs (113 atoms): 34 to 119 s each on one H100.", "searches for saddles and their ends with a learned potential, and not DFT, 8 runs (113 atoms): 67 to 168 s each on one shared H100.", "a search for paths on the learned potential PET-MAD-S 1.6, 3 runs (113 atoms): 1,991 to 2,489 s each on 4 vCPUs (AMD EPYC).", "searches for lower electronic states, and single points in r²SCAN, PBEsol and RPBE, in our DFT code, 8 runs (112 to 113 atoms): 32 to 122 s each on one H100.", "r²SCAN relaxation of an element's crystal in our DFT code (4 atoms): 27 s on 8 vCPUs (AMD EPYC).", "PBEsol relaxation of an element's crystal in our DFT code (4 atoms): 21 s on 8 vCPUs (AMD EPYC).", "RPBE relaxation of an element's crystal in our DFT code (4 atoms): 36 s on 8 vCPUs (AMD EPYC).", "searches for lower electronic states, and single points in r²SCAN, PBEsol and RPBE, in our DFT code, 2 runs (112 atoms): 36 to 47 s each on one H200."]}